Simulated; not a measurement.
{"formula": "TiW3N4", "space_group": "Pm-3m", "property": "vacancy", "of": {"defect": "Ti vacancy", "charge": 0}, "method": {"name": "r²SCAN supercell, relaxed in a fixed cell", "program": "dft", "known_error": "In 25 pure metals the vacancy's energy was 0.3 eV from the measured one on average and up to 1.1 eV off; no alloy or metallic compound was checked, and of magnetic compounds only two oxides, whose O vacancies were 0.3 and 0.9 eV too high."}, "notes": ["The values leave out spin–orbit coupling."], "values": {"formation_energy_with_its_atom_put_in_its_element_eV": null, "element_as": null, "change_of_net_moment_muB": null}, "structure": {"cell": {"a": 4.305}, "sites": [["Ti", "1a", 0, 0, 0], ["W", "3c", 0, 0.5, 0.5], ["N", "1b", 0.5, 0.5, 0.5], ["N", "3d", 0.5, 0, 0]], "relaxed_in": "r²SCAN", "starting_structure": "an ordered model of a disordered alloy, made by putting other elements into a structure from the Materials Project or the Crystallography Open Database and relaxing it with the learned potential PET-OMat"}, "ground_state": {"method": "r²SCAN", "program": "dft", "energy_above_hull_meV_per_atom": 534, "magnetic_order": "none"}, "notes_on_the_results": {"notes": ["Its energy isn't settled. The crystal itself has a lower form, into which the defect lets it relax. With the atom put back, the supercell of 72 atoms relaxes to 133 meV per atom under the crystal, or 9.57 eV in all. There W has moved furthest, by 0.39 Å, and to within 0.1 Å the space group is R-3. The electrons or holes that it frees crowd the bands of so small a supercell, which can make its energy far too high. In a supercell of 72 atoms that repeats every 9.6 Å, the calculation gave 1.61 eV for the vacancy, against ω-Ti (space group P6/mmm, lower in r²SCAN than its usual form). The vacancy is set against the supercell relaxed without it, which lies 9.57 eV under the undistorted crystal. A lone vacancy's energy in this crystal may be very different, so nothing here counts as a value. A learned potential (PET-OMat) finds the crystal itself ready to distort, as DFT does, so DFT started from the undistorted crystal. Other minima weren't looked for, and one may be lower."]}, "run_times": {"this_property": ["The learned potential PET-OMat, relaxations of a supercell with a vacancy (71 atoms, 1 defect position): 39 s on 16 vCPUs (AMD EPYC).", "r²SCAN relaxation in a fixed cell, 2 runs (3×3×3 k-mesh): 38 s (71 atoms, 13 steps) and 46 s (72 atoms, 12 steps) on 16 vCPUs (AMD EPYC).", "r²SCAN single point, 5 runs: from 21 s (71 atoms, 3×3×3 k-mesh, spin-polarised) to 80 s (72 atoms, 6×6×6 k-mesh) on 16 vCPUs (AMD EPYC), summing to 3.6 min.", "r²SCAN single point (8 atoms, 243 k-points): 15 s on 4 vCPUs (AMD EPYC).", "Together these used 91 vCPU-minutes.", "Its runs, timed or not, include those on the perfect crystal, but not any shared ones behind its element's energy."]}}